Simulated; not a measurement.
{"formula": "NiPd3Cu6", "space_group": "P2_1/m", "property": "plasma frequency and Fermi velocity", "method": {"name": "r²SCAN", "program": "The DFT code and BoltzTraP2 26.3.1", "known_error": "In our tests on 28 metals, its plasma frequencies missed the measured ones by 13% in the median and were mostly too high, most of all in the magnets Fe and FeSn, at 1.7 and 2.6 times the measured."}, "notes": ["The sums over the Fermi surface are at 300 K, without spin–orbit coupling. The plasma frequency is Drude's, unscreened. All electrons are taken to have one mean free path λ, which isn't calculated. Correlations that make electrons heavier are left out."], "caution": "Some of these results are doubtful; see the notes after them.", "values": {"plasma_frequency_eV": 4.47, "rms_fermi_velocity_1e5_m_per_s": 5.75, "resistivity_times_mean_free_path_1e-16_ohm_m2": 15.0, "lowest_plasma_frequency_eV": 4.19, "highest_plasma_frequency_eV": 4.78, "resistivity_times_mean_free_path_along_best_axis_1e-16_ohm_m2": 13.9, "resistivity_times_mean_free_path_along_worst_axis_1e-16_ohm_m2": 16.0}, "structure": {"cell": {"a": 7.06, "b": 4.158, "c": 8.9, "beta": 107.88}, "sites": [["Ni", "2e", 0.0408, 0.25, 0.4189], ["Pd", "2e", 0.236, 0.25, 0.0046], ["Pd", "2e", 0.4452, 0.25, 0.6057], ["Pd", "2e", 0.6485, 0.25, 0.2182], ["Cu", "2e", 0.1245, 0.25, 0.7026], ["Cu", "2e", 0.3223, 0.25, 0.3069], ["Cu", "2e", 0.5469, 0.25, 0.9122], ["Cu", "2e", 0.7635, 0.25, 0.5273], ["Cu", "2e", 0.8442, 0.25, 0.8226], ["Cu", "2e", 0.956, 0.25, 0.1299]], "relaxed_in": "r²SCAN", "starting_structure": "a calculated one from the Alexandria database"}, "ground_state": {"method": "r²SCAN", "program": "dft", "energy_above_hull_meV_per_atom": 39, "magnetic_order": "none"}, "notes_on_the_results": {"notes": ["The plasma frequency is 4.78 eV normal to the ab plane, 4.42 along a and 4.19 along b, with a root mean square of 4.47. On their own k-mesh, these sums have 0.29 states per eV and atom at the Fermi level.", "The resistivity times λ is 13.9 × 10⁻¹⁶ Ω m² at 7° from the normal to the ab plane, 15.1 at 7° from a and 16.0 along b, with a harmonic mean of 15.0.", "A check of the slopes at some points suggests that the interpolation makes the plasma frequency about 4% too low."]}, "run_times": {"this_property": ["r²SCAN single point with band energies, 56 runs (20 atoms, 192 k-points): from 38 s (bands at 234 k-points) to 2.8 min (bands at 419 k-points) on 16 vCPUs (Intel Xeon), summing to 87 min.", "BoltzTraP2, band interpolation and Boltzmann transport, 4 runs (20 atoms): from 6 s (12 bands, 88 irreducible k-points) to 24 s (14 bands, 1,661 irreducible k-points) on 4 vCPUs (AMD EPYC), summing to 48 s.", "BoltzTraP2, band interpolation and Boltzmann transport, 2 runs (20 atoms, 14 bands): 62 s (4,681 irreducible k-points) and 9.0 min (12,980 irreducible k-points) on 32 vCPUs.", "Together these used 28 vCPU-hours."]}}